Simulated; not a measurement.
{"material": "amorphous SiO₂/largely crystalline HfO₂ with an oxide layer of 75% Ba and 25% Nb", "family": "dipole layers between amorphous silica and largely crystalline hafnia", "design": {"dopant": "Nb", "codopant": "Ba", "share": 75}, "added_cations_1e14_per_cm2": {"Ba": 5.44, "Nb": 1.81}, "method": "Learned potentials made this structure. NEP89 quenched the two films, and PET-MAD relaxed them, and then, with every mass set to 25 u, melted the middle of the stack at 5000 K, held it at 3200 K for 4.5 ps, cooled it to 1400 K in 9 ps and then to 100 K, and relaxed it. r²SCAN at 500 eV (PAW, Γ point, dipole correction) then relaxed it for up to 12 steps, towards 0.12 eV/Å. Atoms tagged 0 stayed where the potentials put them, and those tagged 2 moved as one body. The undoped stacks' and crystalline oxides' values were calculated beforehand in the DFT code, with the same PAW files. A threshold shift is the vacuum step of a blank, which is the same stack with a layer of HfO₂, less this stack's.", "check_against_measurements": "This method missed its check: for six elements, differences between mean shifts were 0.32 V off, where 0.25 was allowed and predicting no change gives 0.44. That supports a large change's direction, and not its size. The other quantities are unchecked. No measured shift was compared for Ba. No measured shift was compared for Nb.", "limits": "There is no silicon channel, gate metal or fixed charge, and the layer was put at the interface by hand. The potentials have no explicit long-range electrostatics. PET-MAD's energies favour large dipoles more than r²SCAN's do, so it probably exaggerates differences between layers. The slab's free faces can set its gap. The melt's height is fixed by an assumed volume for each oxide, which the added thickness mostly repeats.", "note": "This is one small glass. Its step scatters from glass to glass by 0.6 to 1.2 V, depending on the layer, so only the mean of many is a prediction. A state's shares are as the DFT code divides it among the atoms, and another division would give other shares.", "zero_of_the_shifts": "The blank only adds HfO₂ to HfO₂, which should shift nothing, yet its vacuum step lies 0.26 ± 0.05 V from that of the stack with no layer, for an unknown cause. So the zero of these shifts is unsure by about that much, and those from the blank were mostly more negative than the measured ones.", "threshold_shift_of_all_cells_V": {"mean": -1.18, "standard_error": 0.075, "cells": 127, "mean_from_the_stack_with_no_layer": -0.92}, "r2SCAN": {"vacuum_step_hafnia_less_silica_eV": -0.852, "slab_gap_eV": 3.879, "highest_filled_state_shares": {"Si": 0.04, "O": 0.93, "Hf": 0.0, "Nb": 0.0, "Ba": 0.02}, "lowest_empty_state_shares": {"Si": 0.01, "O": 0.33, "Hf": 0.04, "Nb": 0.61, "Ba": 0.01}, "threshold_shift_V": -1.061, "largest_force_left_eV_per_angstrom": 0.107, "dopants": {"Ba": {"effective_coordination_number": 6.02, "oxygen_bond_angstrom": 2.728, "share_of_its_oxygens_on_Si": 0.57, "share_of_its_oxygens_on_Hf": 0.36}, "Nb": {"effective_coordination_number": 4.36, "oxygen_bond_angstrom": 1.9, "share_of_its_oxygens_on_Si": 0.22, "share_of_its_oxygens_on_Hf": 0.44}}, "Si_O_Si_bridges": 44, "oxygens_on_one_Si": 8, "O_O_bonds": 0}, "structure_from_the_learned_potentials": {"cell_angstrom": [10.5, 10.5, 30.0], "elements": "Si Si O O O O Si Si O Si Si Si O O Si O O O O O Si Si Si O Si Si O O Si Si O Si O O O O O Si Si O O O O O O O O O O O Si O Si O O O Si O O O Si O O O O O O O O Si Si O O O O O O O O Hf Hf O Hf Hf O O Hf O O Hf Hf O O O Hf O O O O O O O Hf O O Hf Hf Hf Hf O O Hf Hf O O O Hf Hf O O O O O O Hf O O Hf Hf O O O O Hf O O Hf O O O Hf O Hf O O O O O Nb Ba O Nb O O Ba Ba Ba Ba O O Ba O O", "tags": "0101000101110111110101010110000011101111000110111011010110100001100110101222221122222221122112121212111111122221122122211121221212122111112211111111111111111111111", "positions_angstrom": [[0.085, 1.847, 6.402], [1.0, 8.053, 9.383], [5.733, 1.923, 9.064], [1.301, 2.748, 11.564], [9.48, 2.924, 5.771], [9.494, 8.159, 6.342], [8.336, 3.964, 6.398], [2.061, 8.514, 12.259], [6.788, 7.422, 6.112], [2.974, 3.039, 11.593], [6.849, 2.08, 10.229], [6.886, 10.334, 12.343], [6.843, 3.628, 5.823], [3.616, 8.91, 11.866], [4.938, 8.211, 11.284], [3.066, 4.503, 12.374], [5.341, 6.845, 12.055], [10.014, 7.903, 13.456], [8.656, 5.58, 6.293], [7.389, 7.769, 13.428], [0.212, 9.227, 6.693], [0.167, 3.888, 11.247], [4.4, 2.756, 8.669], [9.234, 3.648, 12.053], [8.275, 7.118, 6.774], [8.85, 6.93, 9.778], [1.193, 8.651, 10.874], [4.267, 8.167, 5.33], [3.259, 9.254, 6.081], [3.869, 7.798, 8.449], [1.657, 8.867, 5.97], [5.261, 3.991, 6.084], [8.186, 1.722, 14.636], [8.318, 5.499, 10.287], [2.261, 7.016, 12.868], [4.216, 2.88, 5.459], [6.126, 9.272, 11.431], [6.964, 0.833, 15.151], [6.388, 6.536, 13.252], [3.584, 3.174, 10.04], [1.594, 2.156, 5.853], [10.28, 0.24, 6.206], [2.362, 7.375, 8.877], [4.82, 7.891, 9.723], [1.64, 9.552, 13.371], [8.092, 7.309, 8.394], [8.358, 1.742, 9.702], [3.712, 1.969, 12.481], [6.786, 3.577, 10.881], [3.715, 9.208, 7.651], [7.952, 4.529, 11.486], [8.63, 7.888, 11.04], [5.203, 6.975, 6.01], [7.331, 5.25, 12.779], [8.313, 3.641, 7.978], [8.453, 9.918, 12.49], [8.75, 8.271, 12.635], [0.012, 2.103, 8.003], [10.41, 6.868, 9.39], [4.516, 6.73, 7.449], [3.172, 1.799, 6.13], [5.078, 5.465, 5.384], [3.427, 1.845, 7.741], [0.736, 5.319, 11.649], [10.216, 3.757, 9.733], [3.462, 0.288, 5.573], [4.916, 3.97, 7.696], [6.278, 0.041, 13.807], [6.677, 1.232, 11.573], [9.313, 2.744, 8.872], [1.798, 5.464, 12.918], [0.502, 9.185, 8.311], [2.468, 9.548, 17.104], [4.309, 4.328, 22.857], [1.833, 2.572, 24.614], [4.642, 6.077, 24.668], [9.892, 2.57, 24.669], [1.833, 6.075, 24.615], [10.37, 2.289, 17.617], [9.384, 6.273, 19.113], [3.199, 9.574, 23.141], [7.082, 9.576, 24.613], [5.787, 7.823, 24.243], [0.535, 4.319, 24.244], [4.309, 0.825, 22.858], [1.782, 7.825, 22.656], [0.534, 7.821, 24.243], [5.611, 6.14, 20.664], [4.25, 5.755, 16.961], [0.538, 0.82, 24.244], [8.45, 9.573, 23.141], [6.887, 4.111, 16.022], [8.163, 6.131, 20.949], [9.562, 0.822, 22.856], [1.048, 0.604, 17.253], [7.032, 7.821, 22.656], [0.036, 0.455, 19.691], [1.833, 9.572, 24.614], [7.116, 7.171, 16.617], [7.083, 6.076, 24.616], [8.22, 2.524, 21.08], [2.56, 9.551, 20.736], [6.918, 4.423, 20.401], [10.1, 9.73, 17.244], [6.065, 5.0, 18.524], [1.596, 7.576, 20.548], [1.945, 4.274, 20.54], [3.198, 6.076, 23.142], [5.784, 0.823, 24.244], [4.641, 9.573, 24.668], [7.08, 2.572, 24.613], [3.601, 9.474, 18.729], [9.17, 9.602, 19.01], [9.892, 6.071, 24.666], [1.782, 4.324, 22.658], [2.639, 0.945, 18.773], [8.448, 2.57, 23.142], [8.449, 6.071, 23.141], [4.639, 2.577, 24.67], [10.4, 8.117, 19.68], [3.011, 2.547, 21.086], [1.397, 1.22, 15.48], [9.559, 4.319, 22.858], [5.867, 2.62, 20.16], [3.199, 2.576, 23.141], [7.032, 0.823, 22.657], [0.557, 2.801, 20.421], [5.784, 4.325, 24.245], [9.41, 2.394, 19.349], [7.029, 4.325, 22.658], [8.144, 9.585, 21.0], [1.782, 0.826, 22.656], [9.56, 7.822, 22.854], [6.628, 7.955, 20.523], [5.262, 7.928, 18.658], [2.978, 6.066, 21.046], [6.736, 0.852, 20.602], [0.553, 5.747, 20.178], [4.31, 7.825, 22.855], [9.892, 9.571, 24.668], [1.749, 1.034, 20.568], [5.544, 9.709, 20.579], [4.256, 6.051, 19.066], [5.208, 10.363, 17.918], [8.588, 4.264, 19.118], [4.936, 8.621, 15.756], [7.989, 0.86, 18.983], [5.619, 5.968, 14.523], [6.056, 5.646, 16.504], [4.726, 2.554, 17.854], [5.63, 1.625, 15.608], [6.146, 8.88, 16.979], [7.923, 7.956, 18.925], [1.145, 5.074, 14.306], [0.85, 7.582, 15.677], [3.618, 0.075, 14.56], [9.646, 3.942, 15.77], [10.439, 0.938, 13.409], [2.754, 7.551, 18.944], [3.126, 4.385, 18.994], [5.606, 3.312, 13.667], [7.368, 10.129, 16.19], [9.959, 6.065, 17.3]]}, "structure_after_r2SCAN": {"cell_angstrom": [10.5, 10.5, 30.0], "elements": "Si Si O O O O Si Si O Si Si Si O O Si O O O O O Si Si Si O Si Si O O Si Si O Si O O O O O Si Si O O O O O O O O O O O Si O Si O O O Si O O O Si O O O O O O O O Si Si O O O O O O O O Hf Hf O Hf Hf O O Hf O O Hf Hf O O O Hf O O O O O O O Hf O O Hf Hf Hf Hf O O Hf Hf O O O Hf Hf O O O O O O Hf O O Hf Hf O O O O Hf O O Hf O O O Hf O Hf O O O O O Nb Ba O Nb O O Ba Ba Ba Ba O O Ba O O", "tags": "0101000101110111110101010110000011101111000110111011010110100001100110101222221122222221122112121212111111122221122122211121221212122111112211111111111111111111111", "positions_angstrom": [[0.085, 1.847, 6.402], [1.004, 8.062, 9.385], [5.733, 1.923, 9.064], [1.288, 2.793, 11.545], [9.48, 2.924, 5.771], [9.494, 8.159, 6.342], [8.336, 3.964, 6.398], [2.058, 8.572, 12.25], [6.788, 7.422, 6.112], [2.957, 3.08, 11.565], [6.85, 2.102, 10.228], [6.882, 10.389, 12.362], [6.843, 3.628, 5.823], [3.61, 8.968, 11.843], [4.936, 8.278, 11.265], [3.046, 4.549, 12.34], [5.346, 6.902, 12.008], [10.028, 7.935, 13.413], [8.656, 5.58, 6.293], [7.401, 7.797, 13.4], [0.212, 9.227, 6.693], [0.153, 3.932, 11.239], [4.4, 2.756, 8.669], [9.225, 3.694, 12.057], [8.275, 7.118, 6.774], [8.857, 6.96, 9.78], [1.194, 8.691, 10.86], [4.267, 8.167, 5.33], [3.259, 9.254, 6.081], [3.869, 7.798, 8.449], [1.657, 8.867, 5.97], [5.261, 3.991, 6.084], [8.167, 1.842, 14.608], [8.321, 5.544, 10.312], [2.263, 7.067, 12.834], [4.216, 2.88, 5.459], [6.118, 9.34, 11.437], [6.951, 0.954, 15.144], [6.367, 6.594, 13.222], [3.579, 3.207, 10.019], [1.594, 2.156, 5.853], [10.28, 0.24, 6.206], [2.362, 7.375, 8.877], [4.829, 7.946, 9.706], [1.633, 9.612, 13.364], [8.092, 7.309, 8.394], [8.357, 1.746, 9.701], [3.695, 2.011, 12.455], [6.792, 3.612, 10.844], [3.715, 9.208, 7.651], [7.934, 4.563, 11.491], [8.628, 7.958, 11.009], [5.203, 6.975, 6.01], [7.288, 5.276, 12.779], [8.313, 3.641, 7.978], [8.45, 9.963, 12.495], [8.756, 8.316, 12.611], [0.012, 2.103, 8.003], [10.414, 6.877, 9.394], [4.516, 6.73, 7.449], [3.172, 1.799, 6.13], [5.078, 5.465, 5.384], [3.427, 1.845, 7.741], [0.717, 5.364, 11.636], [10.195, 3.776, 9.729], [3.462, 0.288, 5.573], [4.916, 3.97, 7.696], [6.287, 0.098, 13.83], [6.684, 1.286, 11.59], [9.313, 2.744, 8.872], [1.79, 5.52, 12.894], [0.502, 9.185, 8.311], [2.436, 9.78, 17.051], [4.201, 4.601, 22.796], [1.724, 2.846, 24.554], [4.533, 6.351, 24.608], [9.783, 2.844, 24.608], [1.724, 6.348, 24.555], [10.316, 2.534, 17.552], [9.305, 6.545, 19.04], [3.09, 9.848, 23.081], [6.973, 9.85, 24.552], [5.678, 8.097, 24.182], [0.427, 4.593, 24.184], [4.201, 1.099, 22.797], [1.673, 8.099, 22.595], [0.426, 8.094, 24.182], [5.524, 6.383, 20.623], [4.145, 5.991, 16.925], [0.429, 1.094, 24.184], [8.341, 9.847, 23.081], [6.751, 4.24, 16.037], [8.069, 6.423, 20.869], [9.453, 1.095, 22.796], [1.014, 0.839, 17.209], [6.923, 8.094, 22.595], [-0.041, 0.718, 19.62], [1.724, 9.846, 24.554], [7.074, 7.282, 16.602], [6.975, 6.35, 24.555], [8.135, 2.791, 21.012], [2.478, 9.811, 20.69], [6.839, 4.669, 20.342], [10.073, 9.971, 17.179], [5.957, 5.211, 18.493], [1.501, 7.848, 20.484], [1.842, 4.538, 20.486], [3.09, 6.35, 23.081], [5.676, 1.097, 24.183], [4.532, 9.847, 24.608], [6.971, 2.846, 24.553], [3.552, 9.715, 18.691], [9.098, 9.879, 18.916], [9.784, 6.345, 24.606], [1.673, 4.597, 22.598], [2.586, 1.188, 18.722], [8.34, 2.844, 23.082], [8.34, 6.345, 23.081], [4.53, 2.851, 24.609], [10.298, 8.389, 19.629], [2.91, 2.816, 21.03], [1.372, 1.399, 15.423], [9.451, 4.593, 22.797], [5.78, 2.867, 20.105], [3.09, 2.85, 23.081], [6.923, 1.096, 22.597], [0.469, 3.062, 20.345], [5.675, 4.598, 24.184], [9.331, 2.655, 19.27], [6.92, 4.599, 22.598], [8.057, 9.854, 20.93], [1.673, 1.1, 22.596], [9.451, 8.096, 22.794], [6.552, 8.202, 20.467], [5.188, 8.146, 18.648], [2.882, 6.332, 20.981], [6.67, 1.106, 20.542], [0.466, 6.02, 20.094], [4.202, 8.099, 22.794], [9.783, 9.845, 24.608], [1.667, 1.3, 20.511], [5.46, 9.973, 20.51], [4.154, 6.285, 19.031], [5.158, 10.552, 17.831], [8.513, 4.531, 19.056], [4.952, 8.734, 15.74], [7.914, 1.13, 18.91], [5.554, 6.085, 14.485], [5.953, 5.813, 16.476], [4.654, 2.786, 17.792], [5.613, 1.745, 15.577], [6.134, 9.027, 16.987], [7.814, 8.26, 18.822], [1.155, 5.137, 14.29], [0.915, 7.731, 15.67], [3.598, 0.181, 14.575], [9.546, 4.172, 15.722], [10.419, 1.03, 13.397], [2.672, 7.81, 18.889], [3.028, 4.622, 18.943], [5.5, 3.426, 13.69], [7.366, 10.283, 16.217], [9.917, 6.319, 17.247]]}, "run_times": ["melt and quench of 2 cells with the learned potential PET-MAD, 64 runs (163 atoms): 2,901 to 10,385 s each on 4 vCPUs (AMD EPYC, Intel Xeon).", "r²SCAN relaxation, 127 runs (163 atoms): 127 to 1,508 s each on 16 vCPUs (AMD EPYC, Intel Xeon).", "HSE06 single point, 4 runs (163 atoms): 476 to 915 s each on 16 vCPUs (AMD EPYC, Intel Xeon)."]}